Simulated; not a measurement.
{"material": "amorphous SiO₂/largely crystalline HfO₂ with an oxide layer of 75% Dy and 25% Ba", "family": "dipole layers between amorphous silica and largely crystalline hafnia", "design": {"dopant": "Dy", "codopant": "Ba", "share": 25}, "added_cations_1e14_per_cm2": {"Ba": 1.81, "Dy": 5.44}, "method": "Learned potentials made this structure. NEP89 quenched the two films, and PET-MAD relaxed them, and then, with every mass set to 25 u, melted the middle of the stack at 5000 K, held it at 3200 K for 4.5 ps, cooled it to 1400 K in 9 ps and then to 100 K, and relaxed it. r²SCAN in our DFT code at 500 eV (PAW, Γ point, dipole correction) then relaxed it for up to 12 steps, towards 0.12 eV/Å. Atoms tagged 0 stayed where the potentials put them, and those tagged 2 moved as one body. The undoped stacks' and crystalline oxides' values were calculated beforehand in our DFT code, with the same PAW files. A threshold shift is the vacuum step of a blank, which is the same stack with a layer of HfO₂, less this stack's. The learned potential is poor for open 4f shells, so it melted Y in place of Dy, and only the DFT relaxation tells the two apart. There Dy is trivalent, with its 4f electrons held in the core, so their levels are left out of the gap.", "check_against_measurements": "This method missed its check: for six elements, differences between mean shifts were 0.32 V off, where 0.25 was allowed and predicting no change gives 0.44. That supports a large change's direction, and not its size. The other quantities are unchecked. No measured shift was compared for Ba. Measured with Dy alone, in other stacks: about −0.25 V from a 1 nm cap, of which an unknown share reached the interface (Van Elshocht et al., Journal of Vacuum Science and Technology B 27, 209, 2009).", "limits": "There is no silicon channel, gate metal or fixed charge, and the layer was put at the interface by hand. The potentials have no explicit long-range electrostatics. PET-MAD's energies favour large dipoles more than r²SCAN's do, so it probably exaggerates differences between layers. The slab's free faces can set its gap. The melt's height is fixed by an assumed volume for each oxide, which the added thickness mostly repeats.", "note": "This is one small glass. Its step scatters from glass to glass by 0.6 to 1.2 V, depending on the layer, so only the mean of many is a prediction. A state's shares are as our DFT code divides it among the atoms, and another division would give other shares.", "caution": "Some of these results are doubtful; see the notes after them.", "zero_of_the_shifts": "The blank only adds HfO₂ to HfO₂, which should shift nothing, yet its vacuum step lies 0.26 ± 0.05 V from that of the stack with no layer, for an unknown cause. So the zero of these shifts is unsure by about that much, and those from the blank were mostly more negative than the measured ones.", "threshold_shift_of_all_cells_V": {"mean": -0.667, "standard_error": 0.075, "cells": 128, "mean_from_the_stack_with_no_layer": -0.402}, "r2SCAN": {"vacuum_step_hafnia_less_silica_eV": -0.319, "slab_gap_eV": 4.055, "highest_filled_state_shares": {"O": 0.96, "Si": 0.0, "Hf": 0.04, "Dy": 0.01, "Ba": 0.0}, "lowest_empty_state_shares": {"O": 0.69, "Si": 0.15, "Hf": 0.03, "Dy": 0.06, "Ba": 0.07}, "threshold_shift_V": -1.543, "largest_force_left_eV_per_angstrom": 0.07, "dopants": {"Ba": {"effective_coordination_number": 4.51, "oxygen_bond_angstrom": 2.693, "share_of_its_oxygens_on_Si": 0.73, "share_of_its_oxygens_on_Hf": 0.0}, "Dy": {"effective_coordination_number": 4.97, "oxygen_bond_angstrom": 2.239, "share_of_its_oxygens_on_Si": 0.26, "share_of_its_oxygens_on_Hf": 0.61}}, "Si_O_Si_bridges": 45, "oxygens_on_one_Si": 6, "O_O_bonds": 0}, "structure_from_the_learned_potentials": {"cell_angstrom": [10.5, 10.5, 29.0], "elements": "O O O O Si O Si O O O O O Si O O Si Si Si O Si Si O O O Si O Si O O Si O O O Si O O O O O Si Si O O Si O O O O O Si Si O O O O O O Si Si O Si O O O Si Si O O Si O O Si O Hf Hf O O O O O O O O O O O O Hf O O Hf Hf O O O Hf Hf O O Hf O Hf Hf O Hf Hf Hf Hf O O Hf O Hf O O O O O O O O O O Hf O O O O Hf Hf Hf Hf O O O O Hf O Hf O O Hf O O O O O O Dy Dy O Dy O Ba O Dy O Dy O Dy Ba O O", "tags": "0100111100100001010001101111000100100000111011001000101111110001101011012121122222111221122212221112111211211122221211112111212221121222222121111111111111111111111", "positions_angstrom": [[7.958, 3.794, 7.562], [6.337, 8.651, 9.846], [5.118, 6.359, 5.261], [9.864, 5.05, 6.011], [3.117, 9.159, 9.558], [0.73, 3.114, 9.779], [3.495, 4.147, 10.845], [7.468, 9.399, 11.954], [9.252, 0.925, 7.713], [0.346, 1.408, 5.58], [4.551, 3.048, 11.434], [6.62, 9.999, 7.575], [1.799, 3.466, 8.524], [5.679, 4.941, 7.35], [5.818, 0.955, 5.402], [0.907, 10.41, 11.246], [1.825, 1.175, 6.257], [7.061, 8.029, 11.104], [1.164, 7.209, 6.468], [4.845, 2.131, 5.953], [5.746, 4.946, 5.718], [6.391, 3.433, 9.624], [6.394, 1.444, 11.654], [1.703, 10.051, 6.263], [0.924, 2.94, 11.386], [5.92, 7.245, 11.925], [7.218, 4.27, 13.613], [7.121, 4.014, 11.969], [5.318, 7.782, 7.591], [0.31, 5.913, 7.042], [3.46, 8.271, 5.916], [2.136, 3.985, 11.739], [8.858, 8.914, 8.742], [5.643, 9.071, 8.524], [3.747, 8.035, 10.549], [2.117, 8.838, 8.342], [7.311, 4.863, 5.253], [4.976, 3.59, 5.201], [1.847, 2.175, 7.545], [2.095, 8.552, 6.743], [9.548, 7.545, 9.384], [10.41, 0.1, 10.004], [7.909, 0.578, 9.879], [9.296, 1.217, 6.083], [8.909, 1.038, 12.294], [3.194, 3.764, 9.292], [4.357, 10.012, 8.842], [9.771, 6.56, 8.068], [8.317, 7.141, 10.563], [6.4, 3.652, 8.034], [5.002, 7.804, 5.991], [8.697, 2.614, 5.507], [0.318, 7.595, 10.306], [8.28, 0.032, 5.534], [10.231, 3.26, 12.458], [3.927, 1.134, 14.926], [4.154, 5.572, 10.967], [9.135, 10.484, 9.002], [7.688, 0.442, 11.456], [2.382, 10.134, 10.598], [6.719, 10.214, 5.938], [3.318, 1.574, 5.68], [5.481, 2.404, 7.463], [8.168, 2.92, 14.053], [9.433, 2.113, 13.396], [8.514, 4.124, 6.065], [1.337, 1.429, 11.809], [6.064, 8.851, 5.313], [6.171, 3.025, 11.156], [8.142, 5.537, 13.928], [1.253, 4.799, 7.775], [4.29, 7.001, 11.734], [6.419, 2.651, 21.975], [8.864, 9.596, 19.617], [7.883, 2.648, 23.368], [7.783, 7.886, 19.87], [10.178, 6.465, 18.009], [1.166, 6.151, 21.978], [1.166, 9.655, 21.975], [1.168, 2.654, 21.985], [9.141, 9.664, 21.777], [3.93, 7.905, 23.734], [7.763, 4.587, 19.82], [4.956, 9.854, 18.215], [5.02, 6.076, 18.163], [6.736, 4.396, 23.797], [3.893, 9.665, 21.779], [1.029, 0.908, 18.512], [5.041, 1.012, 20.095], [3.928, 4.403, 23.745], [5.306, 7.899, 22.268], [7.888, 6.148, 23.367], [7.55, 6.39, 17.884], [1.491, 7.904, 23.787], [9.144, 2.652, 21.786], [5.3, 0.901, 22.267], [6.44, 4.523, 18.33], [5.062, 7.965, 20.035], [2.176, 6.571, 17.282], [0.05, 0.904, 22.27], [2.544, 7.875, 19.718], [6.207, 7.956, 18.262], [3.631, 9.733, 19.705], [6.741, 7.899, 23.793], [3.732, 6.14, 19.668], [6.409, 0.917, 18.456], [7.888, 9.652, 23.364], [3.618, 2.767, 19.558], [10.374, 0.92, 20.17], [2.53, 0.977, 19.913], [2.638, 6.151, 23.364], [6.415, 9.65, 21.978], [2.637, 2.652, 23.372], [9.176, 4.403, 23.741], [10.375, 4.349, 16.238], [1.484, 0.901, 23.796], [3.112, 4.498, 15.907], [7.45, 9.623, 18.068], [4.957, 2.862, 18.049], [4.972, 4.397, 20.157], [9.175, 0.9, 23.742], [10.368, 7.932, 20.116], [7.511, 2.676, 18.37], [8.983, 6.211, 19.641], [6.733, 0.901, 23.793], [9.988, 2.137, 17.968], [3.926, 0.904, 23.741], [1.487, 4.405, 23.799], [0.053, 7.904, 22.265], [9.028, 2.713, 19.717], [1.035, 7.953, 18.361], [0.052, 4.4, 22.273], [10.239, 4.371, 20.128], [9.143, 6.154, 21.781], [9.18, 7.905, 23.734], [3.895, 6.149, 21.781], [2.637, 9.656, 23.362], [3.893, 2.656, 21.786], [5.3, 4.397, 22.272], [2.189, 2.496, 17.848], [6.417, 6.147, 21.982], [1.632, 4.477, 17.229], [2.543, 4.583, 19.215], [7.859, 0.832, 19.927], [6.498, 1.324, 16.426], [5.107, 8.024, 16.346], [2.334, 9.795, 17.95], [2.409, 8.79, 15.234], [0.436, 9.484, 14.713], [3.933, 9.925, 16.274], [10.06, 1.3, 14.631], [4.875, 2.904, 15.764], [9.969, 7.656, 14.937], [3.969, 0.579, 12.603], [7.188, 4.271, 16.436], [8.919, 5.999, 16.067], [0.616, 9.518, 12.533], [3.544, 6.763, 15.47], [10.319, 9.649, 18.062], [8.499, 2.484, 16.341], [10.332, 6.526, 12.568], [5.726, 4.045, 14.129], [3.567, 7.059, 13.141]]}, "structure_after_r2SCAN": {"cell_angstrom": [10.5, 10.5, 29.0], "elements": "O O O O Si O Si O O O O O Si O O Si Si Si O Si Si O O O Si O Si O O Si O O O Si O O O O O Si Si O O Si O O O O O Si Si O O O O O O Si Si O Si O O O Si Si O O Si O O Si O Hf Hf O O O O O O O O O O O O Hf O O Hf Hf O O O Hf Hf O O Hf O Hf Hf O Hf Hf Hf Hf O O Hf O Hf O O O O O O O O O O Hf O O O O Hf Hf Hf Hf O O O O Hf O Hf O O Hf O O O O O O Dy Dy O Dy O Ba O Dy O Dy O Dy Ba O O", "tags": "0100111100100001010001101111000100100000111011001000101111110001101011012121122222111221122212221112111211211122221211112111212221121222222121111111111111111111111", "positions_angstrom": [[7.958, 3.794, 7.562], [6.355, 8.681, 9.845], [5.118, 6.359, 5.261], [9.864, 5.05, 6.011], [3.105, 9.208, 9.553], [0.718, 3.153, 9.739], [3.506, 4.246, 10.837], [7.48, 9.506, 11.944], [9.252, 0.925, 7.713], [0.346, 1.408, 5.58], [4.559, 3.164, 11.455], [6.62, 9.999, 7.575], [1.799, 3.466, 8.524], [5.679, 4.941, 7.35], [5.818, 0.955, 5.402], [0.937, 10.562, 11.183], [1.825, 1.175, 6.257], [7.1, 8.103, 11.122], [1.164, 7.209, 6.468], [4.845, 2.131, 5.953], [5.746, 4.946, 5.718], [6.367, 3.428, 9.602], [6.417, 1.577, 11.676], [1.703, 10.051, 6.263], [0.927, 3.074, 11.343], [5.937, 7.342, 11.94], [7.288, 4.741, 13.396], [7.124, 4.245, 11.814], [5.318, 7.782, 7.591], [0.31, 5.913, 7.042], [3.46, 8.271, 5.916], [2.129, 4.116, 11.7], [8.858, 8.914, 8.742], [5.643, 9.071, 8.524], [3.738, 8.115, 10.554], [2.117, 8.838, 8.342], [7.311, 4.863, 5.253], [4.976, 3.59, 5.201], [1.847, 2.175, 7.545], [2.095, 8.552, 6.743], [9.556, 7.551, 9.394], [10.423, 0.169, 9.956], [7.928, 0.63, 9.896], [9.296, 1.217, 6.083], [8.878, 1.205, 12.347], [3.193, 3.809, 9.293], [4.357, 10.012, 8.842], [9.771, 6.56, 8.068], [8.349, 7.21, 10.579], [6.4, 3.652, 8.034], [5.002, 7.804, 5.991], [8.697, 2.614, 5.507], [0.365, 7.638, 10.256], [8.28, 0.032, 5.534], [10.192, 3.458, 12.31], [3.918, 1.819, 14.685], [4.14, 5.684, 10.986], [9.121, 10.49, 9.006], [7.696, 0.558, 11.477], [2.4, 10.268, 10.528], [6.719, 10.214, 5.938], [3.318, 1.574, 5.68], [5.481, 2.404, 7.463], [8.152, 3.343, 13.901], [9.37, 2.426, 13.314], [8.514, 4.124, 6.065], [1.345, 1.568, 11.774], [6.064, 8.851, 5.313], [6.174, 3.146, 11.16], [8.279, 5.97, 13.647], [1.253, 4.799, 7.775], [4.312, 7.116, 11.746], [6.463, 3.524, 21.703], [8.904, 10.458, 19.355], [7.927, 3.522, 23.096], [7.819, 8.75, 19.608], [10.208, 7.279, 17.756], [1.21, 7.025, 21.706], [1.21, 10.529, 21.703], [1.212, 3.528, 21.713], [9.185, 10.538, 21.506], [3.974, 8.778, 23.462], [7.787, 5.427, 19.56], [4.985, 10.669, 18.012], [4.998, 6.9, 17.799], [6.78, 5.27, 23.525], [3.937, 10.539, 21.507], [1.049, 1.736, 18.24], [5.053, 1.88, 19.843], [3.972, 5.276, 23.473], [5.35, 8.773, 21.997], [7.932, 7.022, 23.095], [7.566, 7.2, 17.657], [1.535, 8.777, 23.515], [9.188, 3.526, 21.514], [5.344, 1.775, 21.995], [6.444, 5.346, 18.077], [5.094, 8.766, 19.754], [2.272, 7.363, 17.17], [0.094, 1.778, 21.998], [2.562, 8.724, 19.504], [6.277, 8.803, 18.023], [3.633, 10.555, 19.47], [6.785, 8.773, 23.521], [3.748, 6.982, 19.369], [6.414, 1.745, 18.25], [7.932, 10.526, 23.092], [3.647, 3.595, 19.32], [10.402, 1.756, 19.892], [2.545, 1.798, 19.64], [2.682, 7.025, 23.092], [6.459, 10.524, 21.707], [2.681, 3.526, 23.1], [9.22, 5.277, 23.469], [10.458, 5.134, 15.984], [1.528, 1.775, 23.524], [3.15, 5.264, 15.748], [7.49, 10.478, 17.808], [4.968, 3.688, 17.796], [5.02, 5.277, 19.864], [9.219, 1.774, 23.47], [10.395, 8.797, 19.846], [7.504, 3.501, 18.158], [9.0, 7.047, 19.385], [6.777, 1.775, 23.521], [10.013, 2.984, 17.729], [3.97, 1.778, 23.469], [1.531, 5.279, 23.527], [0.097, 8.778, 21.993], [9.052, 3.579, 19.465], [1.054, 8.773, 18.144], [0.096, 5.274, 22.001], [10.268, 5.234, 19.837], [9.187, 7.028, 21.509], [9.224, 8.779, 23.462], [3.939, 7.023, 21.509], [2.681, 10.53, 23.09], [3.937, 3.53, 21.515], [5.344, 5.271, 22.0], [2.222, 3.312, 17.601], [6.461, 7.021, 21.71], [1.66, 5.269, 17.042], [2.566, 5.385, 19.024], [7.879, 1.67, 19.687], [6.469, 2.111, 16.211], [5.271, 8.895, 16.088], [2.351, 10.589, 17.685], [2.569, 9.461, 14.953], [0.483, 10.052, 14.611], [3.973, 10.682, 16.086], [10.056, 1.754, 14.59], [4.808, 3.605, 15.52], [10.026, 8.251, 14.797], [3.975, 0.618, 12.611], [7.273, 5.053, 16.211], [8.926, 6.678, 15.86], [0.638, 9.682, 12.466], [3.72, 7.453, 15.432], [10.349, 10.472, 17.766], [8.472, 3.204, 16.164], [10.668, 6.847, 12.644], [5.797, 4.674, 13.945], [3.562, 7.302, 13.126]]}, "notes_on_the_results": {"known_limit": "Where our DFT code holds a lanthanide's 4f shell in the core, it uses pslibrary's PAW files with an added f projector. That projector was set by agreement with VASP, so a repeat in VASP isn't wholly independent. "}, "run_times": ["melt and quench of 2 cells with the learned potential PET-MAD, 64 runs (163 atoms): 2,041 to 4,757 s each on 4 vCPUs (AMD EPYC, Intel Xeon).", "r²SCAN relaxation in our DFT code, 128 runs (163 atoms): 119 to 1,450 s each on 16 vCPUs (AMD EPYC, Intel Xeon).", "HSE06 single point in our DFT code, 4 runs (163 atoms): 458 to 1,595 s each on 16 vCPUs (AMD EPYC, Intel Xeon)."]}